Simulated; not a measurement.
{"formula": "CdMn2Cl6", "space_group": "P-31m", "property": "band gap", "method": {"name": "HSE06, without phonons or spin–orbit coupling", "program": "dft"}, "notes": ["Whether the gap is direct is judged in the zone of the magnetic cell, which is twice as large as the crystal's primitive cell and folds its bands.", "Excitations within a partly filled d shell can absorb light far below this gap.", "The remaining notes are on the crystal's structure and ground state.", "r²SCAN+U+rVV10 can choose the wrong magnetic order, or give one to a crystal that really has none."], "caution": "The crystal's structure or ground state is in some doubt; see the notes after the results.", "structure": {"cell": {"a": 6.473, "c": 5.822}, "sites": [["Cd", "1a", 0, 0, 0], ["Mn", "2c", "1/3", "2/3", 0], ["Cl", "6k", 0.3431, 0, 0.2418]], "relaxed_in": "r²SCAN+U+rVV10 (U = 1.7 eV on Mn)", "starting_structure": "a calculated one, made by putting other elements into a structure from the Materials Project or the Crystallography Open Database and relaxing it with the learned potential PET-OMat"}, "values": {"band_gap_eV": 4.75, "gap_type": "direct", "least_direct_gap_eV": 4.75, "sizes_of_the_largest_moments_within_atomic_spheres_μB": {"Mn": 4.51}}, "ground_state": {"method": "r²SCAN+U+rVV10", "program": "dft", "energy_above_hull_meV_per_atom": 4, "band_gap_eV": 3.96, "magnetic_order": "antiferromagnetic", "kind_of_order_is_decided_in_this_method": false}, "notes_on_the_results": {"notes": ["The remaining notes are on the crystal's structure and ground state.", "The magnetic order is undecided, since the lowest states are too close to rank with confidence.", "The gap depends on the order: in r²SCAN+U+rVV10 and on the same k-points, another state, with a net moment of 10.0 μB per formula unit, has a gap that is 0.12 eV narrower."], "on_the_method": {"known_error": "We have no test on such salts of divalent manganese, and in our tests on ten ionic halides without moments, to which it gave 4 to 6 eV, HSE06 was 1.1 to 2.6 eV narrower than the measured band gap."}}, "run_times": {"this_property": ["HSE06 single point with band energies (18 atoms, 18 k-points, bands at 4 k-points, spin-polarised): 53 s on 16 vCPUs (AMD EPYC)."]}}